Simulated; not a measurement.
{"formula": "Al", "space_group": "P6_3/mmc", "property": "Bader charges", "method": {"name": "r²SCAN, with Bader's analysis of the density", "program": "our DFT code", "known_error": "In our tests on over 100 crystals, our DFT code's and VASP's mean charges of an element differed by 0.01 e in the median, and by about 0.3 e at most, in perchlorates, where our DFT code's match a calculation with all the electrons."}, "notes": ["Sites are numbered by element in the order of the structure's list, and are given only where an element's atoms differ by 0.05 e or more.", "A Bader charge is not an oxidation state: in a salt it's usually smaller, and in an alloy it also counts how the atoms share the space.", "Our own script averages the atoms' charges, and gives any maximum of the density on a bond between two like atoms of a non-metal or metalloid to those atoms.", "Electrons between the atoms, as in an electride, count as an atom's unless the density has a maximum there.", "The remaining notes are on the crystal's structure and ground state.", "A crystal with this formula and space group has been made, but this one began from another, predicted structure, and needn't have the same arrangement of atoms."], "caution": "The crystal's structure or ground state is in some doubt; see the notes after the results.", "values": {"mean_charges_e": {"Al": 0.0}, "charges_of_unlike_sites_e": {"Al1": 0.05, "Al2": -0.05}, "mean_basin_volumes_Å3": {"Al": 16.0}}, "structure": {"cell": {"a": 2.824, "c": 9.253}, "sites": [["Al", "2a", 0, 0, 0], ["Al", "2c", "1/3", "2/3", 0.25]], "relaxed_in": "r²SCAN", "starting_structure": "a calculated one from the Alexandria database"}, "ground_state": {"method": "r²SCAN", "program": "our DFT code", "energy_above_hull_meV_per_atom": 16, "magnetic_order": "none"}, "notes_on_the_results": {"notes": ["The remaining notes are on the crystal's structure and ground state.", "Another structure of this formula, a measured one (COD 9012002) in space group Fm-3m, lies 15 meV per atom below the crystal."]}, "run_times": {"this_property": ["Our DFT code, r²SCAN single point with Bader charges (4 atoms, 4,232 k-points): 6 s on 4 vCPUs (AMD EPYC)."]}}